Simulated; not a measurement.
{"formula": "RhPtZnGa", "space_group": "Pmmm", "property": "plasma frequency and Fermi velocity", "method": {"name": "r²SCAN", "program": "Our DFT code and BoltzTraP2 26.3.1", "known_error": "In our tests on 28 metals, its plasma frequencies missed the measured ones by 13% in the median and were mostly too high, most of all in the magnets Fe and FeSn, at 1.7 and 2.6 times the measured."}, "notes": ["BoltzTraP2 interpolated the bands from 4008 irreducible k-points. The sums over the Fermi surface are at 300 K, without spin–orbit coupling. The plasma frequency is Drude's, unscreened. All electrons are taken to have one mean free path λ, which isn't calculated. Correlations that make electrons heavier are left out."], "structure": {"cell": {"a": 3.298, "b": 4.076, "c": 4.131}, "sites": [["Rh", "1a", 0, 0, 0], ["Pt", "1g", 0, 0.5, 0.5], ["Zn", "1d", 0.5, 0, 0.5], ["Ga", "1f", 0.5, 0.5, 0]], "relaxed_in": "r²SCAN", "starting_structure": "a calculated one from the Alexandria database"}, "values": {"plasma_frequency_eV": 5.04, "rms_fermi_velocity_1e5_m_per_s": 8.01, "resistivity_times_mean_free_path_1e-16_ohm_m2": 16.6, "lowest_plasma_frequency_eV": 4.09, "highest_plasma_frequency_eV": 6.18, "resistivity_times_mean_free_path_along_best_axis_1e-16_ohm_m2": 11.0, "resistivity_times_mean_free_path_along_worst_axis_1e-16_ohm_m2": 23.8}, "ground_state": {"method": "r²SCAN", "program": "our DFT code", "energy_above_hull_meV_per_atom": 37, "magnetic_order": "none"}, "repeats": [{"of": "a sum over the Fermi surface", "report": ["Fermi surface at 300 K, on the structure that our DFT code relaxed, by BoltzTraP2 on VASP's bands in r²SCAN without spin–orbit coupling.", "The plasma frequency is 6.17 eV along a, 4.59 along b and 4.09 along c, with a root mean square of 5.03. The root-mean-square velocity is 8.00 × 10⁵ m/s. On its own k-mesh and at 300 K, this sum has 0.21 states per eV and atom at the Fermi level.", "With one mean free path for all electrons, the resistivity times that path is 11.1 × 10⁻¹⁶ Ω m² along a, 20.7 along b and 23.8 along c, with a harmonic mean of 16.6.", "Each run chooses its own uniform k-mesh, which here has 28,336 points, so part of any difference from another run may be the mesh's."], "run_times": {"this_calculation": ["BoltzTraP2, band interpolation and Boltzmann transport, 3 runs (4 atoms, 4 bands): from 11 s (225 irreducible k-points) to 21 s (1,450 irreducible k-points) on 4 vCPUs (AMD EPYC), summing to 43 s.", "BoltzTraP2, band interpolation and Boltzmann transport (4 atoms, 4 bands, 4,008 irreducible k-points): 55 s on 32 vCPUs (Intel Xeon)."]}}], "notes_on_the_results": {"notes": ["The plasma frequency is 6.18 eV along a, 4.59 along b and 4.09 along c, with a root mean square of 5.04. On their own k-mesh, these sums have 0.21 states per eV and atom at the Fermi level.", "The resistivity times λ is 11.0 × 10⁻¹⁶ Ω m² along a, 20.7 along b and 23.8 along c, with a harmonic mean of 16.6."]}, "run_times": {"this_property": ["Our DFT code, r²SCAN single point with band energies, 5 runs (4 atoms, 784 k-points): from 8 s (bands at 225 k-points) to 14 s (bands at 320 k-points) on 4 vCPUs (AMD EPYC), summing to 55 s.", "Our DFT code, r²SCAN single point with band energies, 3 runs (4 atoms, 784 k-points): from 9 s (bands at 1,450 k-points) to 9 s (bands at 2,004 k-points) on 16 vCPUs (AMD EPYC), summing to 27 s.", "BoltzTraP2, band interpolation and Boltzmann transport, 3 runs (4 atoms, 4 bands): from 9 s (225 irreducible k-points) to 19 s (1,450 irreducible k-points) on 4 vCPUs (AMD EPYC), summing to 39 s.", "BoltzTraP2, band interpolation and Boltzmann transport (4 atoms, 4 bands, 4,008 irreducible k-points): 52 s on 32 vCPUs (Intel Xeon).", "Together these used 41 vCPU-minutes."]}}